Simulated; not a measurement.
{"title": "First ligand exchange, on β-Si₃N₄(0001) with 6.0 NH₂ and 6.0 NH per nm²: Al₂Me₆ binds at N–H and loses Me as CH₄", "sort": "first ligand exchange", "process": "Steps of this sort occur in a precursor's half-cycle of atomic layer deposition. These molecules and this surface are one of many combinations that were calculated for comparison, and need not be a working process.", "equation": "N–H* + Al₂Me₆ → N–Al₂Me₅* + CH₄", "notation": "A star marks what is bound to the surface. Me is methyl.", "surface": "β-Si₃N₄(0001) with 6.0 NH₂ and 6.0 NH per nm²", "molecules": ["Al₂Me₆, trimethylaluminium dimer", "CH₄, methane"], "series": [{"series": "on several surfaces: Al₂Me₆ binds at X–H and loses Me as CH₄", "what_changes": "the surface", "here": "β-Si₃N₄(0001) with 6.0 NH₂ and 6.0 NH per nm²"}, {"series": "on β-Si₃N₄(0001) with 6.0 NH₂ and 6.0 NH per nm²: Al₂L₆ binds at N–H and loses L as HL", "what_changes": "the ligand L", "here": "Me"}, {"series": "on β-Si₃N₄(0001) with 6.0 NH₂ and 6.0 NH per nm²: a precursor of Al binds at N–H and loses Me as CH₄", "what_changes": "the rest of the precursor", "here": "Al₂Me₆"}], "method": {"slab": "The slab was cut from the bulk crystal, with five atomic planes. Its lowest layers are held at the bulk's places, and their cut bonds are capped with H. Its top was annealed with the learned potential PET-MAD-S 1.6, and r²SCAN+rVV10 then chose among several forms. The cell has r²SCAN+rVV10's own lattice constants. The crystal's own narrow channels run straight through the slab, to its held back. For this record DFT relaxed all but the 60 held atoms of the slab's 159 (Si₄₅N₆₉H₄₅), in a periodic cell of 13.16 by 13.16 Å at 120° (1.50 nm²) that is 27.5 Å high. Any DFT that went into making the slab beforehand, as for its lattice constants, was done in our DFT code, another plane-wave PAW code.", "dft": "Plane-wave PAW DFT in VASP 6.6.1, with a cutoff of 500 eV, the Γ point alone, Gaussian smearing of 0.01 eV and a dipole correction. Each gas is one molecule in a box, at the same cutoff. The PAW datasets are VASP's Al, C_GW_new, H_GW, N_GW_new and Si, whose projectors are applied in real space on slabs. Structures were converged on r²SCAN+rVV10's own forces, to 0.03 eV/Å unless a doubt says otherwise, by our optimiser, in which a learned potential only chooses the next point. Each energy is then a single point from a fresh start, with its total moment held at a whole number. Where a closed shell on a slab had orbitals that polarise easily, or a narrow gap, a start with opposed moments was tried too, and a triplet if that won, if the gap was narrow or, in r²SCAN+rVV10, if one atom had filled and empty levels close together. A molecule with a small gap was tried at other total moments. Other methods began from r²SCAN+rVV10's moments, and on a slab kept an open shell's total. The lowest state is given, and that search can miss a lower one. The values in HSE06-D3(BJ), rev-vdW-DF2 and RPBE are such single points on r²SCAN+rVV10's structures, and not those methods' own minima or saddles. RPBE has no dispersion term, so can put a state that dispersion binds, as it does a large adsorbed molecule, far too high. Short launches in RPBE start each run, seed its spins, and print the charges of r²SCAN+rVV10's orbitals, which they then hold still. Their energies and forces, of which VASP can warn, aren't used.", "search": "Paths were searched with the potential PET-MAD (PET-MAD-S 1.6, learned from r²SCAN without spin), with D3(BJ) added. From 18 choices of reacting atoms it relaxed 206 poses with the bonds half made, tried to climb from 33 of them to saddles, and drove the bonds from 20 other starts, and found 6 paths, repeats included. The choices were of these sorts: at an NH₂ bonded to one Si, with that group's own hydrogen; at an NH bonded to two Si, with that group's own hydrogen; at an NH₂ bonded to one Si, with the proton of a neighbour, an NH bonded to two Si; at an NH bonded to two Si, with the proton of a neighbour, an NH₂ bonded to one Si; at an NH bonded to two Si, with that group's own hydrogen, from a start that also touches an NH₂ bonded to one Si; at an NH₂ bonded to one Si, with that group's own hydrogen, from a start that also touches an NH bonded to two Si; at an NH₂ bonded to one Si, with that group's own hydrogen, from a start that also touches an NH₂ bonded to one Si. A second learned potential made 144 further searches for saddles and relaxed 200 poses of the adsorbed gas. The path that is given began as the second potential's proposal. 6 of the lowest paths were then tried in DFT. The record gives one that runs downhill from the gas if there is one, and otherwise the lowest, preferring those without side reactions. Each saddle has a negative curvature in DFT, and was followed down on both sides. A lower path, or another reaction altogether, may exist. Any barrier between the gas and the path's start wasn't searched for in DFT.", "clusters": "A value “on a cluster” is the slab's in HSE06-D3(BJ), plus the named method's less HSE06-D3(BJ)'s on C6H29Al2N3Si3, which is cut from each structure around the reacting atoms, with H on its 8 cut bonds. A gas is its own cluster. Those runs are PySCF's, all-electron and scalar-relativistic (X2C), with density fitting and no counterpoise correction. The functionals are in x2c-TZVPPall with added diffuse functions, and the VV10 and rVV10 terms are evaluated on densities that were converged without them. Whatever the cluster leaves out, such as most of a molecule's binding by dispersion, stays the hybrid's. As a test of the cut, the change from r²SCAN+rVV10 to HSE06-D3(BJ) in the barrier differs by 0.01 eV between cluster and slab, or 1% of that value. In six other cases, ωB97M-V's values on a cluster lay a mean 0.07 eV (6%) from its values on the whole slab in our DFT code, mostly binding more, and 0.19 eV (25%) for one adsorption.", "zero_point_terms": "They are harmonic, from the vibrations of 20 atoms at and around the reacting bonds, with all the others held. Each is for r²SCAN+rVV10's own states, and needn't suit a method whose value is between others. None is given for a value whose free molecule isn't wholly among those atoms. DFT's are from central differences of 0.03 Å, which soften the turning of an X–H, so that a free H₂'s or HF's reads up to about 200i cm⁻¹. "}, "known_errors": ["This sort of step missed our check against measurements. Against 4 measured apparent activation energies, of silanes with silica's OH and of water with Al–CH₃, with zero-point terms added, r²SCAN+rVV10 was off by 0.27 eV on average (31% of their mean size), and too low in 2. On the same structures the error was 0.26 eV (30%) in HSE06-D3(BJ), 0.28 eV (33%) in rev-vdW-DF2, 0.48 eV (56%) in RPBE. Of 5 differences over 0.3 eV between those cases, r²SCAN+rVV10 had the right sign in 3, and was off by 0.45 eV (55%) on average. One reference was measured in supercritical CO₂, and one is our slope through two measured rates. No barrier of a metal precursor, or on a nitride, was checked. As a rough test of energies, one molecule's ligand exchanges in r²SCAN+rVV10 released this share of a whole cycle's measured heat, which includes the film's condensation: 72% for Al₂O₃. These checks, and any counts of repeated searches, are from calculations in our DFT code, another code. On our DFT code's structures for 81 cases, VASP's barriers and energies differed from that code's by a mean 0.016 eV in r²SCAN+rVV10 (1.4% of their mean size), by 0.009 eV or less in HSE06-D3(BJ) and RPBE (under 1%), and by 0.031 eV in rev-vdW-DF2 (3%). In the 38 quickest of 64 cases that were repeated whole, r²SCAN+rVV10's values differed by a median 0.013 eV (1%). But three of those searches ended with another path or site, and had values up to fourfold, or 1.5 eV, apart.", "In 97 random steps of this kind, searched with one potential, a second search with twice the tries found a path more than 0.1 eV lower, or one with no barrier, in 16, where barriers averaged 0.9 eV. Three slower ones hadn't ended, and neither search can find a mechanism that wasn't among its routes.", "In our DFT code, a finer k-mesh moved barriers and reaction energies by under 0.01 eV on average (under 1%), and by 0.17 eV at most.", "Energies are electronic ones, extrapolated to no smearing, with no zero-point, thermal or entropy terms and no spin–orbit coupling. They hold for this slab and coverage, and the slab's size wasn't varied for this case."], "reacting_bonds": {"site_and_mechanism": "at an NH₂ bonded to one Si, with that group's own hydrogen, from a start that also touches an NH bonded to two Si (as the search began, since a pair that it drew together doesn't meet on the path)", "bonds_to_form": ["H154–C161", "Al160–N151"], "bonds_to_break": ["N151–H154", "Al160–C161"], "pairs_that_the_search_drew_together": ["Al160–N99"], "bonds_free_to_break_or_stay": ["Al160–C169"]}, "outcome": "Two saddles were found on the path.", "values": [{"quantity": "barrier", "definition": "The energy of saddle 2 less that of intermediate 2. It's the path's largest rise from a minimum to a later saddle.", "eV": {"r²SCAN+rVV10": 1.38, "HSE06-D3(BJ)": 1.45, "rev-vdW-DF2": 1.3, "RPBE": 1.25, "ωB97M-V on a cluster": 1.56}, "agreement": "The slab's 3 methods with dispersion span 0.15 eV, or 11% of r²SCAN+rVV10's value.", "zero_point_term_to_add_eV": {"r²SCAN+rVV10": -0.13}}, {"quantity": "saddle's energy from the gas", "definition": "The energy of saddle 2 less that of the reactants apart. It's negative where the saddle lies below the gas's level.", "eV": {"r²SCAN+rVV10": 0.26, "HSE06-D3(BJ)": 0.16, "rev-vdW-DF2": 0.27, "RPBE": 1.26, "ωB97M-V on a cluster": 0.29}, "agreement": "The slab's 3 methods with dispersion agree on the sign, and span 0.11 eV, or 42% of r²SCAN+rVV10's value. RPBE, without dispersion, has the same sign as r²SCAN+rVV10."}, {"quantity": "reverse barrier", "definition": "The energy of saddle 2 less that of the path's end. It's the largest such rise on the way back from the path's end.", "eV": {"r²SCAN+rVV10": 1.13, "HSE06-D3(BJ)": 1.18, "rev-vdW-DF2": 1.16, "RPBE": 1.34, "ωB97M-V on a cluster": 1.37}, "agreement": "The slab's 3 methods with dispersion span 0.05 eV, or 4% of r²SCAN+rVV10's value.", "zero_point_term_to_add_eV": {"r²SCAN+rVV10": -0.08}}, {"quantity": "adsorption energy", "definition": "The energy of intermediate 2 less that of the reactants apart. It's negative where the gas binds. The value includes a change in the gas, in which Al160–C169 parted. Only places near the reacting sites were searched.", "eV": {"r²SCAN+rVV10": -1.12, "HSE06-D3(BJ)": -1.29, "rev-vdW-DF2": -1.03, "RPBE": 0.01, "ωB97M-V on a cluster": -1.28}, "agreement": "The slab's 3 methods with dispersion agree on the sign, and span 0.26 eV, or 23% of r²SCAN+rVV10's value."}, {"quantity": "reaction energy", "definition": "The energy of the products apart less that of the reactants apart. It's negative where the step releases energy. The surface after was relaxed from this path's end, and may not be in its lowest form.", "eV": {"r²SCAN+rVV10": -0.67, "HSE06-D3(BJ)": -0.81, "rev-vdW-DF2": -0.73, "RPBE": -0.17, "ωB97M-V on a cluster": -0.87}, "agreement": "The slab's 3 methods with dispersion agree on the sign, and span 0.14 eV, or 21% of r²SCAN+rVV10's value. RPBE, without dispersion, has the same sign as r²SCAN+rVV10."}, {"quantity": "reaction energy to the lowest product found", "definition": "The same equation's energy, to the lowest product of a separate search over sites and conformers, which a learned potential proposed and DFT relaxed. No path to that product was calculated. This case's series take this value. Its route or site, before it relaxed: at an NH₂ bonded to one Si, with that group's own hydrogen. In it N134 is bonded to H140, Si86 and Al160; Al160 is bonded to N134, C165, C161 and C182; Al173 is bonded to C178, C174, N152 and C182.", "eV": {"r²SCAN+rVV10": -2.06, "HSE06-D3(BJ)": -2.23, "rev-vdW-DF2": -1.96, "RPBE": -0.94}, "agreement": "The slab's 3 methods with dispersion agree on the sign, and span 0.27 eV, or 13% of r²SCAN+rVV10's value. RPBE, without dispersion, has the same sign as r²SCAN+rVV10."}, {"quantity": "reaction energy before anything leaves", "definition": "The energy of the path's end less that of the reactants apart.", "eV": {"r²SCAN+rVV10": -0.87, "HSE06-D3(BJ)": -1.02, "rev-vdW-DF2": -0.9, "RPBE": -0.09, "ωB97M-V on a cluster": -1.08}, "agreement": "The slab's 3 methods with dispersion agree on the sign, and span 0.15 eV, or 17% of r²SCAN+rVV10's value. RPBE, without dispersion, has the same sign as r²SCAN+rVV10."}, {"quantity": "desorption energy of what leaves", "definition": "The energy of the products apart less that of the path's end. It includes the surface's relaxation afterwards, and no barrier to it was searched for.", "eV": {"r²SCAN+rVV10": 0.2, "HSE06-D3(BJ)": 0.21, "rev-vdW-DF2": 0.16, "RPBE": -0.08, "ωB97M-V on a cluster": 0.21}, "agreement": "The slab's 3 methods with dispersion agree on the sign, and span 0.05 eV, or 25% of r²SCAN+rVV10's value. RPBE, without dispersion, has the opposite sign to r²SCAN+rVV10.", "zero_point_term_to_add_eV": {"r²SCAN+rVV10": -0.02}}], "rate_constants": {"about": "log₁₀ of rates in s⁻¹ over one saddle at one site, by harmonic transition-state theory. Each takes its method's energies, and r²SCAN+rVV10's quantum vibrations of the atoms that the zero-point terms cover, with those under 50 cm⁻¹ raised to that. The spread is that of the methods with dispersion. It isn't the whole error, since tunnelling, other paths, anharmonic motion and the other atoms' entropy are left out. None is given where a barrier is too low for the theory, or from a molecule that the method binds by under 3kT. They haven't been checked against measurements, and aren't rates of growth or etching.", "tables": [{"of": "From intermediate 2 over saddle 2. The molecule can desorb instead, so this doesn't rank gases by how readily they react.", "rates": [{"celsius": 100, "log10_per_second": {"r²SCAN+rVV10": -4.1, "HSE06-D3(BJ)": -5.1, "rev-vdW-DF2": -3.0, "RPBE": null, "ωB97M-V on a cluster": -6.6}, "spread_in_decades": 3.6}, {"celsius": 200, "log10_per_second": {"r²SCAN+rVV10": -0.4, "HSE06-D3(BJ)": -1.3, "rev-vdW-DF2": 0.4, "RPBE": null, "ωB97M-V on a cluster": -2.4}, "spread_in_decades": 2.8}, {"celsius": 300, "log10_per_second": {"r²SCAN+rVV10": 1.9, "HSE06-D3(BJ)": 1.3, "rev-vdW-DF2": 2.6, "RPBE": null, "ωB97M-V on a cluster": 0.3}, "spread_in_decades": 2.3}, {"celsius": 400, "log10_per_second": {"r²SCAN+rVV10": 3.6, "HSE06-D3(BJ)": 3.0, "rev-vdW-DF2": 4.2, "RPBE": null, "ωB97M-V on a cluster": 2.2}, "spread_in_decades": 2.0}]}, {"of": "Backwards from the path's end over saddle 2. The molecule can desorb instead, so this doesn't rank gases by how readily they react.", "rates": [{"celsius": 100, "log10_per_second": {"r²SCAN+rVV10": -3.7, "HSE06-D3(BJ)": -4.3, "rev-vdW-DF2": -4.1, "RPBE": null, "ωB97M-V on a cluster": -6.8}, "spread_in_decades": 3.1}, {"celsius": 200, "log10_per_second": {"r²SCAN+rVV10": -0.8, "HSE06-D3(BJ)": -1.3, "rev-vdW-DF2": -1.1, "RPBE": null, "ωB97M-V on a cluster": -3.3}, "spread_in_decades": 2.5}, {"celsius": 300, "log10_per_second": {"r²SCAN+rVV10": 1.1, "HSE06-D3(BJ)": 0.7, "rev-vdW-DF2": null, "RPBE": null, "ωB97M-V on a cluster": -1.0}}, {"celsius": 400, "log10_per_second": {"r²SCAN+rVV10": 2.4, "HSE06-D3(BJ)": 2.1, "rev-vdW-DF2": null, "RPBE": null, "ωB97M-V on a cluster": 0.7}}]}]}, "notes": ["Where two minima follow each other on the path, the saddle between them wasn't located. They can differ in conformation or in bonding.", "HSE06-D3(BJ)'s exact exchange is on VASP's coarser grid (PRECFOCK = Fast). "], "states": {"about": "All of these are r²SCAN+rVV10's, unless a key names another method. An atom's number is its place in the cell, and a bonded neighbour is any atom within about 1.3 times the sum of the covalent radii, which at a saddle can be a mere contact. Energies count from the surface before the step, with any arriving gas far away. An imaginary wavenumber is from DFT's curvature along a direction that the optimiser's model gave, so its size is roughly a lower limit. Stiff vibrations are the harmonic ones above 1300 cm⁻¹, of the atoms around the reacting bonds alone. A slab's gap and edges are those of the whole thin slab at its k-points, surface states and underside included, so they aren't the material's own. Where a molecule has no bound empty level, its LUMO is a state of its box. The dipole is the whole cell's, and is positive where its positive end is on top. Bader's charges are from VASP's smooth valence density, in basins that critic2 found, and in tests lay up to 0.23 e from those of our DFT code (about 6% of Si's, and 10% of H's). ", "in_order": [{"state": "the surface before the step", "is": "a minimum", "lengths_Å": {"N151–H154": 1.01}, "stiff_vibrations_per_cm": [1527, 3389, 3499, 3599], "bonded_neighbours_Å": {"N99": "H132 1.02, Si72 1.71, Si85 1.71", "N151": "H157 1.01, H154 1.01, Si91 1.73", "H154": "N151 1.01"}, "bader_charges_e": {"N99": -2.02, "N151": -1.65, "H154": 0.41}, "gap_eV": {"r²SCAN+rVV10": 3.7, "HSE06-D3(BJ)": 4.14}, "band_edges_from_the_vacuum_eV": {"r²SCAN+rVV10": {"highest_filled": -4.24, "lowest_empty": -0.54}, "HSE06-D3(BJ)": {"highest_filled": -4.87, "lowest_empty": -0.73}}, "dipole_e_Å": 0.75}, {"state": "the arriving gas", "is": "a molecule of Al₂C₆H₁₈", "lengths_Å": {"Al160–C161": 1.95, "Al160–C169": 2.13}, "bonded_neighbours_Å": {"Al160": "C161 1.95, C165 1.96, C169 2.13, C182 2.13", "C161": "H162 1.10, H163 1.10, H164 1.10, Al160 1.95", "C169": "H171 1.09, H170 1.10, H172 1.10, Al173 2.12, Al160 2.13"}, "bader_charges_e": {"Al160": 2.29, "C161": -0.6, "C169": -0.87}, "homo_lumo_gap_eV": {"r²SCAN+rVV10": 6.06, "HSE06-D3(BJ)": 6.38}}, {"state": "the adsorbed complex", "is": "a minimum off the path, the lowest that was found with the gas whole, which may lie at another site", "energy_eV": -0.6, "lengths_Å": {"Al160–C161": 1.96, "Al160–C169": 2.1, "H176–H138": 2.04, "H172–N134": 2.49}, "bonded_neighbours_Å": {"N134": "H140 1.01, H137 1.01, Si86 1.73", "H138": "N135 1.01", "Al160": "C161 1.96, C165 1.96, C169 2.10, C182 2.14", "C161": "H162 1.10, H163 1.10, H164 1.10, Al160 1.96", "C169": "H171 1.10, H170 1.10, H172 1.10, Al173 2.10, Al160 2.10", "H172": "C169 1.10", "H176": "C174 1.10"}, "bader_charges_e": {"N134": -1.66, "H138": 0.43, "Al160": 2.3, "C161": -0.69, "C169": -0.9, "H172": 0.02, "H176": -0.03, "sum over the atoms from the gas": -0.02}, "gap_eV": {"r²SCAN+rVV10": 3.62, "HSE06-D3(BJ)": 4.08}, "dipole_e_Å": 0.67}, {"state": "the path's start", "is": "a minimum", "energy_eV": -0.52, "lengths_Å": {"H154–C161": 3.32, "Al160–N151": 3.73, "N151–H154": 1.02, "Al160–C161": 1.96, "Al160–N99": 5.54, "Al160–C169": 2.14}}, {"state": "saddle 1", "is": "a saddle", "energy_eV": -0.28, "lengths_Å": {"H154–C161": 2.47, "Al160–N151": 2.5, "N151–H154": 1.02, "Al160–C161": 1.97, "Al160–N99": 4.67, "Al160–C169": 2.46}, "angles_deg": {"N151–H154–C161": 117, "Al160–C161–H154": 68, "H154–N151–Al160": 79, "C161–Al160–N151": 86, "C169–Al160–N151": 173}, "bonded_neighbours_Å": {"N99": "H132 1.01, Si85 1.71, Si72 1.71", "N151": "H154 1.02, H157 1.03, Si91 1.77, Al160 2.50", "H154": "N151 1.02", "Al160": "C165 1.96, C161 1.97, C182 2.08, C169 2.46, N151 2.50", "C161": "H162 1.09, H163 1.10, H164 1.10, Al160 1.97", "C169": "H172 1.09, H171 1.09, H170 1.10, Al173 2.03, Al160 2.46"}, "bader_charges_e": {"N99": -1.98, "N151": -1.7, "H154": 0.42, "Al160": 2.3, "C161": -0.65, "C169": -0.74}, "gap_eV": {"r²SCAN+rVV10": 4.01, "HSE06-D3(BJ)": 4.57}, "dipole_e_Å": -0.01}, {"state": "intermediate 1", "is": "a minimum", "energy_eV": -1.07, "lengths_Å": {"H154–C161": 3.77, "Al160–N151": 1.99, "N151–H154": 1.04, "Al160–C161": 1.98, "Al160–N99": 4.56, "Al160–C169": 5.12}}, {"state": "intermediate 2", "is": "a minimum", "energy_eV": -1.12, "lengths_Å": {"H154–C161": 4.01, "Al160–N151": 2.0, "N151–H154": 1.03, "Al160–C161": 1.97, "Al160–N99": 4.41, "Al160–C169": 5.04}, "bonded_neighbours_Å": {"N99": "H132 1.02, Si85 1.71, Si72 1.71", "N151": "H157 1.03, H154 1.03, Si91 1.79, Al160 2.00", "H154": "N151 1.03", "Al160": "C161 1.97, C165 1.97, C182 2.04, N151 2.00", "C161": "H163 1.10, H164 1.10, H162 1.10, Al160 1.97", "C169": "H172 1.10, H171 1.10, H170 1.10, Al173 1.96"}, "bader_charges_e": {"N99": -2.04, "N151": -1.78, "H154": 0.5, "Al160": 2.32, "C161": -0.65, "C169": -0.69}, "gap_eV": {"r²SCAN+rVV10": 4.22, "HSE06-D3(BJ)": 4.84}, "dipole_e_Å": -0.34}, {"state": "saddle 2", "is": "a saddle", "energy_eV": 0.26, "lengths_Å": {"H154–C161": 1.43, "Al160–N151": 1.89, "N151–H154": 1.37, "Al160–C161": 2.16, "Al160–N99": 4.02, "Al160–C169": 5.09}, "angles_deg": {"N151–H154–C161": 159, "Al160–C161–H154": 54, "H154–N151–Al160": 62, "C161–Al160–N151": 85, "C169–Al160–N151": 148}, "imaginary_wavenumber_per_cm": 1355, "bonded_neighbours_Å": {"N99": "H132 1.02, Si85 1.71, Si72 1.71", "N151": "H157 1.03, Si91 1.74, Al160 1.89", "H154": "Al160 1.75", "Al160": "H154 1.75, N151 1.89, C165 1.95, C182 1.99, C161 2.16", "C161": "H164 1.09, H163 1.10, H162 1.10, Al160 2.16", "C169": "H172 1.10, H171 1.10, H170 1.10, Al173 1.96"}, "bader_charges_e": {"N99": -1.99, "N151": -1.89, "H154": 0.32, "Al160": 2.33, "C161": -0.54, "C169": -0.6}, "gap_eV": {"r²SCAN+rVV10": 3.89, "HSE06-D3(BJ)": 4.44}, "dipole_e_Å": 0.16, "other_bonds_since_the_reactants": "Al173–C182 parted"}, {"state": "the path's end", "is": "a minimum", "energy_eV": -0.87, "lengths_Å": {"H154–C161": 1.09, "Al160–N151": 1.77, "N151–H154": 2.86, "Al160–C161": 3.16, "Al160–N99": 3.92, "Al160–C169": 5.15}, "bonded_neighbours_Å": {"N99": "H132 1.02, Si72 1.71, Si85 1.71", "N151": "H157 1.03, Si91 1.72, Al160 1.77", "H154": "C161 1.09", "Al160": "N151 1.77, C165 1.95, C182 1.97", "C161": "H163 1.09, H164 1.09, H162 1.09, H154 1.09", "C169": "H172 1.10, H171 1.10, H170 1.10, Al173 1.96"}, "bader_charges_e": {"N99": -2.0, "N151": -2.03, "H154": 0.01, "Al160": 2.29, "C161": -0.03, "C169": -0.57}, "gap_eV": {"r²SCAN+rVV10": 3.63, "HSE06-D3(BJ)": 4.14}, "dipole_e_Å": 0.4, "other_bonds_since_the_reactants": "Al173–C182 parted"}, {"state": "the surface after the step", "is": "a minimum", "lengths_Å": {"Al160–N151": 1.77, "Al160–N99": 3.78, "Al160–C169": 5.19}, "stiff_vibrations_per_cm": [1439, 1441, 2995, 3065, 3080, 3272, 3460], "bonded_neighbours_Å": {"N99": "H132 1.02, Si72 1.71, Si85 1.71", "N151": "H157 1.03, Si91 1.72, Al160 1.77", "Al160": "N151 1.77, C165 1.95, C182 1.97", "C169": "H172 1.10, H171 1.10, H170 1.10, Al173 1.96"}, "bader_charges_e": {"N99": -2.0, "N151": -2.03, "Al160": 2.28, "C169": -0.68}, "gap_eV": {"r²SCAN+rVV10": 3.6, "HSE06-D3(BJ)": 4.13}, "band_edges_from_the_vacuum_eV": {"r²SCAN+rVV10": {"highest_filled": -4.69, "lowest_empty": -1.09}, "HSE06-D3(BJ)": {"highest_filled": -5.28, "lowest_empty": -1.15}}, "dipole_e_Å": 0.38, "other_bonds_since_the_reactants": "Al173–C182 parted"}, {"state": "the leaving gas", "is": "a molecule of CH₄", "lengths_Å": {"H154–C161": 1.09}, "bonded_neighbours_Å": {"H154": "C161 1.09", "C161": "H164 1.09, H162 1.09, H154 1.09, H163 1.09"}, "bader_charges_e": {"H154": -0.06, "C161": 0.07}, "homo_lumo_gap_eV": {"r²SCAN+rVV10": 9.68, "HSE06-D3(BJ)": 10.15}}]}, "structures": {"about": "Positions in Å of the reacting groups and the atoms that hold them, with the vacuum along +z. The slab is periodic in its plane, so two bonded atoms may be printed a cell apart. The minima and saddles are r²SCAN+rVV10's.", "the path's start": "Si72 -1.16 2.41 11.56; Si85 1.54 2.21 13.02; Si91 1.15 5.16 13.01; N99 -0.16 2.43 12.94; H132 -0.50 3.10 13.62; N151 0.17 5.14 14.44; H154 0.76 5.17 15.27; H157 -0.52 5.87 14.49; Al160 -0.87 4.59 17.98; C161 0.92 5.12 18.59; H162 1.40 4.35 19.21; H163 1.59 5.32 17.75; H164 0.89 6.04 19.18; C165 -2.00 5.83 16.97; H166 -1.43 6.70 16.64; H167 -2.84 6.21 17.56; H168 -2.42 5.36 16.07; C169 -1.91 3.98 19.74; H170 -2.90 3.64 20.07; H171 -1.20 3.67 20.51; H172 -2.02 5.07 19.84; Al173 -2.09 2.36 18.37; C174 -3.82 2.42 17.45; H175 -3.82 3.13 16.61; H176 -4.64 2.70 18.11; H177 -4.07 1.44 17.03; C178 -1.51 0.79 19.38; H179 -1.50 -0.10 18.74; H180 -0.50 0.90 19.79; H181 -2.18 0.56 20.21; C182 -0.54 2.76 16.99; H183 -0.37 3.39 16.10; H184 -1.02 1.89 16.52; H185 0.43 2.41 17.36", "saddle 1": "Si72 -1.16 2.41 11.55; Si85 1.56 2.21 13.02; Si91 1.17 5.17 13.02; N99 -0.14 2.43 12.93; H132 -0.57 2.95 13.69; N151 0.22 5.36 14.51; H154 0.68 6.15 14.96; H157 -0.69 5.75 14.22; Al160 -0.18 4.84 16.92; C161 1.50 5.81 17.27; H162 1.91 5.60 18.26; H163 2.28 5.57 16.54; H164 1.36 6.90 17.22; C165 -1.97 5.53 16.54; H166 -1.91 6.55 16.15; H167 -2.64 5.54 17.41; H168 -2.45 4.93 15.76; C169 -0.66 4.64 19.33; H170 -1.52 4.55 20.01; H171 0.24 4.57 19.94; H172 -0.73 5.68 18.99; Al173 -0.95 2.81 18.49; C174 -2.78 2.36 17.91; H175 -3.09 2.88 17.00; H176 -3.53 2.59 18.68; H177 -2.86 1.28 17.73; C178 0.02 1.48 19.57; H179 0.01 0.49 19.11; H180 1.07 1.75 19.72; H181 -0.42 1.37 20.56; C182 0.27 2.83 16.69; H183 0.42 3.17 15.66; H184 -0.26 1.88 16.55; H185 1.26 2.61 17.10", "saddle 2": "Si72 -1.16 2.41 11.55; Si85 1.55 2.21 13.02; Si91 1.16 5.16 13.02; N99 -0.15 2.42 12.93; H132 -0.53 3.03 13.64; N151 0.17 5.28 14.44; H154 0.87 5.88 15.45; H157 -0.60 5.92 14.18; Al160 -0.21 4.74 16.21; C161 1.29 6.19 16.78; H162 1.32 5.67 17.75; H163 2.34 6.28 16.49; H164 0.89 7.19 16.97; C165 -1.93 5.40 16.85; H166 -2.25 6.30 16.31; H167 -1.91 5.65 17.92; H168 -2.72 4.65 16.71; C169 0.61 1.42 19.98; H170 0.68 0.61 20.72; H171 1.59 1.91 19.97; H172 -0.11 2.15 20.38; Al173 0.09 0.71 18.23; C174 -1.82 0.37 17.88; H175 -2.37 1.28 17.60; H176 -2.32 -0.02 18.77; H177 -1.97 -0.36 17.08; C178 1.39 -0.40 17.25; H179 1.06 -0.63 16.24; H180 2.40 0.02 17.19; H181 1.48 -1.36 17.78; C182 0.31 2.96 16.93; H183 1.38 2.82 17.09; H184 -0.08 2.17 16.26; H185 -0.22 2.95 17.89", "the path's end": "Si72 -1.16 2.41 11.55; Si85 1.55 2.21 13.01; Si91 1.15 5.16 13.04; N99 -0.15 2.41 12.93; H132 -0.51 3.08 13.61; N151 0.13 5.23 14.41; H154 2.17 6.17 16.19; H157 -0.58 5.94 14.18; Al160 -0.16 4.73 16.09; C161 2.19 6.53 17.21; H162 1.90 5.75 17.92; H163 3.21 6.85 17.44; H164 1.51 7.38 17.31; C165 -1.55 5.66 17.08; H166 -1.90 6.55 16.55; H167 -1.23 5.97 18.08; H168 -2.42 5.01 17.22; C169 1.13 1.67 20.02; H170 1.25 0.89 20.78; H171 2.09 2.19 19.95; H172 0.40 2.39 20.43; Al173 0.57 0.88 18.32; C174 -1.35 0.57 17.99; H175 -1.91 1.49 17.80; H176 -1.83 0.09 18.85; H177 -1.51 -0.09 17.12; C178 1.86 -0.24 17.34; H179 1.44 -0.65 16.42; H180 2.80 0.25 17.09; H181 2.12 -1.10 17.98; C182 0.66 3.14 16.92; H183 1.76 3.14 16.92; H184 0.29 2.27 16.38; H185 0.31 3.16 17.96"}, "run_times": ["search for the step's paths with the learned potential PET-MAD and D3(BJ) (185 atoms): 9,444 s on 16 vCPUs (AMD EPYC).", "first guesses at the step's saddles with the learned potential PET-MAD and D3(BJ) (185 atoms): 903 s on 16 vCPUs (AMD EPYC).", "searches for saddles and their ends with a learned potential, and not DFT, 3 runs (185 atoms): 23 to 825 s each on one shared H100.", "relaxations with a learned potential, and not DFT, 2 runs (180 to 185 atoms): 37 to 54 s each on one shared H100.", "checks of the proposed structures with the learned potential PET-MAD and D3(BJ), 2 runs (185 atoms): 76 to 612 s each on 8 vCPUs (AMD EPYC).", "search for the lowest product with the learned potential PET-MAD and D3(BJ) (185 atoms): 1,161 s on 16 vCPUs (AMD EPYC).", "single points of a molecule or a capped cluster in HSE06-D3(BJ), ωB97M-V, r²SCAN+rVV10, in a triple-zeta basis, in PySCF, 3 runs (5 to 26 atoms): 14 to 194 s each on 8 vCPUs (AMD EPYC).", "single points of a molecule or a capped cluster in HSE06-D3(BJ), ωB97M-V, r²SCAN+rVV10, in a triple-zeta basis, in PySCF, 6 runs (38 to 43 atoms): 324 to 492 s each on 16 vCPUs (AMD EPYC, Intel Xeon)."]}